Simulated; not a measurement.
{"material": "amorphous Ga₆₅Zn₃₅ oxide", "nominal_atomic_percent": {"Ga": 27.96, "O": 56.99, "Zn": 15.05}, "how_its_cells_were_made": "The learned potential PET-MAD-S 1.6 cooled 6 melts of about 100 atoms (starting temperature 2700 to 3100 K) at 60 to 68 K/ps, with its pressure corrected to DFT's, to 45% of their starting temperature, and then to 300 K in a few ps. VASP, in r²SCAN+rVV10 without spin, then relaxed each glass's atoms and volume at 0 K. Springs kept the hot anions from pairing. So fast a quench leaves more disorder than a real glass has, and the composition may really crystallise or unmix.", "cell": "Number 6 of 6. One cell's values scatter about the glass's.", "atoms_in_the_cell": {"Ga": 28, "O": 57, "Zn": 15}, "structure": {"method": "A learned potential's quench, last relaxed in r²SCAN+rVV10 by our DFT code.", "cubic_cell_side_angstrom": 10.654, "positions_angstrom": {"Ga": [[4.52, 10.16, 3.04], [10.05, 9.11, 3.29], [2.04, 4.95, 4.31], [7.67, 1.86, 6.09], [1.09, 5.76, 10.09], [4.59, 4.36, 6.43], [3.73, 7.18, 1.54], [6.29, 10.0, 10.64], [5.09, 9.25, 5.98], [1.46, 0.73, 3.7], [5.32, 4.68, 1.94], [1.71, 3.03, 8.77], [4.03, 5.44, 9.3], [10.19, 10.62, 5.97], [3.9, 2.54, 3.98], [4.43, 1.4, 7.16], [10.6, 8.1, 7.81], [6.49, 7.09, 0.31], [1.89, 3.02, 1.51], [7.86, 2.99, 2.75], [5.24, 6.68, 4.44], [8.16, 6.29, 2.75], [7.75, 4.94, 5.45], [9.07, 9.56, 0.7], [1.17, 8.82, 0.02], [5.39, 1.87, 1.1], [7.98, 8.01, 5.33], [10.48, 6.42, 5.12]], "O": [[0.57, 9.85, 7.31], [2.37, 3.42, 3.41], [5.93, 5.35, 5.62], [0.29, 4.66, 4.93], [0.83, 7.21, 6.45], [4.13, 2.67, 5.84], [0.38, 1.34, 5.06], [7.53, 8.58, 0.61], [1.14, 4.69, 1.14], [3.99, 7.84, 5.32], [8.46, 3.53, 6.38], [2.59, 9.82, 9.87], [6.62, 6.44, 9.27], [2.31, 4.76, 9.04], [9.52, 7.37, 3.79], [6.72, 5.89, 1.63], [5.73, 10.06, 4.43], [1.45, 6.62, 3.76], [8.74, 6.41, 6.03], [6.92, 7.32, 3.91], [9.41, 6.07, 1.46], [8.96, 9.58, 4.97], [3.62, 2.3, 1.17], [7.89, 3.19, 9.25], [5.86, 9.34, 8.97], [10.16, 4.95, 9.56], [6.59, 3.21, 1.31], [1.32, 2.25, 10.39], [6.54, 8.27, 6.43], [10.43, 10.29, 10.26], [3.35, 0.78, 3.8], [7.92, 0.27, 10.22], [3.11, 5.24, 5.79], [8.91, 10.3, 2.41], [9.28, 2.72, 1.61], [8.93, 0.85, 7.0], [1.11, 1.36, 2.08], [5.01, 4.27, 8.21], [8.9, 8.65, 8.01], [0.97, 9.62, 4.14], [4.95, 8.12, 0.5], [4.28, 6.07, 2.98], [0.37, 2.83, 7.61], [5.27, 3.51, 3.39], [3.89, 10.31, 6.86], [3.43, 8.79, 2.6], [0.7, 7.54, 9.36], [0.0, 8.6, 1.51], [4.37, 5.4, 0.45], [6.25, 1.52, 7.23], [5.81, 0.16, 1.85], [3.71, 7.02, 8.41], [5.27, 1.03, 10.11], [2.08, 7.16, 0.69], [8.08, 4.62, 3.67], [7.63, 1.79, 4.22], [3.0, 1.68, 8.34]], "Zn": [[9.62, 4.33, 0.66], [9.1, 10.49, 8.67], [0.53, 6.54, 2.01], [2.71, 6.85, 6.82], [4.13, 8.62, 9.36], [10.55, 3.05, 5.77], [7.4, 10.62, 3.55], [6.88, 1.61, 9.12], [10.36, 1.36, 0.71], [6.85, 4.64, 9.01], [9.47, 3.64, 8.34], [3.09, 1.05, 10.35], [2.39, 8.28, 4.15], [7.1, 8.03, 8.27], [2.21, 10.49, 7.97]]}}, "density": {"method": "The volume that VASP's r²SCAN+rVV10 gave after the learned potential's quench.", "known_error": "It was 4% from the measured density (root mean square) in 45 oxide glasses and dense films.", "g_per_cm3": 5.28}, "thermal_conductivity": {"method": "Calculated by the harmonic theory of Allen and Feldman, in r²SCAN+rVV10 without spin, by our plane-wave PAW DFT code. That relaxed the cell's atoms again at its volume, to 0.003 eV/Å, and found its force constants by perturbation theory, at 500 eV and Γ. They were interpolated to 4×4×4 wavevectors, with the long-ranged forces of the Born charges. A mode's diffusivity sums its couplings to the others by the heat flux, and we gave that sum's delta function a Gaussian's standard deviation of 1 meV, which is four spacings of the lower half of the modes. The modes have Bose–Einstein statistics, and the structure is frozen at every temperature. Anharmonicity, the long free paths of sound waves, any electrons' heat and a film's interfaces are left out.", "known_error": "It usually reads low, and it failed its check on films. For about 55 bulk oxide glasses at room temperature, it gave a median 0.8 of the measured value, and 0.65 to 1.1 for eight in ten. About a quarter of those were measured as diffusivities, which we multiplied by our own heat capacities. For 19 oxide and nitride films the median was 0.8 too, but that range was 0.5 to 1.6, and it predicted the changes between one laboratory's films no better than assuming none. In–Zn and In–Ga–Zn oxides read 0.45 to 0.75, and no oxide of Hf or Zr could be checked. Other temperatures are nearly unchecked, and the cold values can be much lower still, as Si₃N₄'s was at 100 K.", "at_300_k_w_per_m_k": 0.846, "along_x_y_and_z_at_300_k_w_per_m_k": [0.891, 0.851, 0.797], "by_temperature_w_per_m_k": {"100 K": 0.494, "150 K": 0.643, "200 K": 0.738, "250 K": 0.802, "300 K": 0.846, "400 K": 0.901, "500 K": 0.931, "600 K": 0.949}}, "dielectric_response": {"method": "Perturbation theory in r²SCAN+rVV10 by our DFT code, on a shifted 2×2×2 mesh, with the ions' part from the harmonic modes at Γ. One soft mode can dominate that part in a cell.", "known_error": "These weren't themselves checked against measurements. In 356 oxide cells both constants were a median 2% above those of a method in VASP, whose static constant erred by about 25% against measured oxides. That one was 1.6 to 1.8 times too high for five of nine films with much La or Zr, and only 0.4 to 0.6 of the four highest measured constants, those of Nb₂O₅, SrTa₂O₆, LaLuO₃ and a bismuth borate.", "electronic_dielectric_constant": 3.71, "static_dielectric_constant": 12.4, "mean_born_charges_e": {"Ga": 2.91, "O": -1.98, "Zn": 2.11}}, "run_times": ["r²SCAN+rVV10 relaxation, perturbation theory with a field and Allen–Feldman sums in our DFT code (100 atoms): 609 s on 16 vCPUs (AMD EPYC)."]}